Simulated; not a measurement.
{"material": "amorphous Si₇₁P₁₈Ca₁₁ oxide", "nominal_atomic_percent": {"Ca": 3.69, "O": 66.44, "P": 6.04, "Si": 23.83}, "how_its_cells_were_made": "The learned potential PET-MAD-S 1.6 cooled 6 melts of about 100 atoms (starting temperature 3900 to 4400 K) at 85 to 96 K/ps, with its pressure corrected to DFT's, to 45% of their starting temperature, and then to 300 K in a few ps. VASP, in r²SCAN+rVV10 without spin, then relaxed each glass's atoms and volume at 0 K. Springs kept the hot anions from pairing. So fast a quench leaves more disorder than a real glass has, and the composition may really crystallise or unmix.", "cell": "Number 6 of 6. One cell's values scatter about the glass's.", "atoms_in_the_cell": {"Ca": 3, "O": 66, "P": 6, "Si": 24}, "structure": {"method": "A learned potential's quench, last relaxed in r²SCAN+rVV10 by our DFT code.", "cubic_cell_side_angstrom": 11.081, "positions_angstrom": {"Ca": [[10.56, 2.8, 9.24], [2.08, 2.04, 6.8], [1.7, 9.61, 6.65]], "O": [[1.24, 1.26, 3.05], [3.47, 6.18, 7.48], [4.36, 8.06, 8.93], [6.47, 9.42, 5.44], [8.64, 2.83, 5.42], [11.07, 0.22, 9.61], [9.82, 7.79, 8.49], [4.35, 5.44, 4.64], [1.11, 6.0, 6.37], [0.18, 6.49, 4.04], [6.94, 8.81, 0.35], [6.19, 2.21, 4.52], [2.18, 0.06, 10.85], [1.28, 7.32, 8.65], [4.82, 0.82, 2.88], [6.97, 0.18, 1.33], [4.6, 10.57, 0.59], [1.14, 6.48, 1.59], [9.41, 10.07, 7.49], [6.95, 9.64, 8.05], [4.58, 9.2, 3.56], [10.84, 8.44, 6.25], [0.02, 3.96, 4.77], [2.57, 7.6, 3.44], [2.28, 4.99, 3.4], [10.79, 6.28, 10.48], [7.19, 9.25, 2.92], [1.65, 2.01, 9.31], [8.75, 10.63, 9.95], [9.38, 2.9, 0.05], [2.7, 3.91, 5.69], [9.9, 2.34, 2.45], [1.38, 4.29, 0.04], [10.78, 2.81, 7.11], [2.53, 9.87, 2.01], [6.85, 4.74, 5.0], [9.7, 5.21, 6.19], [3.11, 6.06, 10.37], [3.95, 3.19, 3.59], [5.85, 7.36, 6.98], [10.39, 4.65, 1.55], [9.2, 9.72, 1.12], [6.52, 2.97, 6.97], [6.08, 2.41, 9.29], [1.77, 4.66, 8.62], [5.25, 7.1, 0.15], [10.78, 0.43, 0.87], [3.56, 8.57, 6.38], [8.37, 3.38, 8.65], [10.99, 8.96, 10.5], [10.5, 10.94, 3.56], [5.87, 5.08, 2.56], [8.08, 3.96, 1.95], [2.19, 10.88, 8.37], [7.71, 1.04, 8.02], [1.96, 9.96, 4.37], [7.48, 6.41, 0.95], [3.0, 8.56, 11.0], [3.76, 1.22, 5.39], [0.82, 0.55, 5.8], [6.22, 4.33, 0.03], [8.36, 8.0, 6.54], [6.23, 7.18, 4.1], [3.86, 3.58, 10.08], [7.25, 7.09, 9.58], [5.21, 2.04, 0.65]], "P": [[7.25, 2.51, 8.27], [3.28, 4.32, 4.4], [9.45, 3.4, 1.43], [6.79, 7.35, 10.93], [1.52, 0.51, 9.5], [9.67, 8.55, 7.14]], "Si": [[10.13, 10.37, 10.9], [7.65, 9.78, 1.46], [4.28, 7.6, 7.36], [6.08, 8.79, 4.0], [2.58, 4.57, 10.04], [11.05, 5.52, 5.32], [3.09, 10.04, 0.53], [11.04, 7.63, 9.59], [2.97, 9.16, 3.39], [6.84, 8.61, 6.79], [10.84, 0.94, 2.38], [1.89, 6.05, 7.75], [3.93, 7.44, 10.33], [7.07, 3.19, 5.42], [1.53, 6.44, 3.15], [0.91, 0.17, 4.28], [6.9, 4.94, 1.35], [0.39, 5.45, 0.62], [5.41, 0.63, 1.41], [4.63, 1.75, 4.21], [8.18, 10.61, 8.46], [5.32, 3.11, 10.56], [5.87, 5.63, 4.09], [10.0, 3.54, 5.96]]}}, "density": {"method": "The volume that VASP's r²SCAN+rVV10 gave after the learned potential's quench.", "known_error": "It was 4% from the measured density (root mean square) in 45 oxide glasses and dense films.", "g_per_cm3": 2.48}, "thermal_conductivity": {"method": "Calculated by the harmonic theory of Allen and Feldman, in r²SCAN+rVV10 without spin, by our plane-wave PAW DFT code. That relaxed the cell's atoms again at its volume, to 0.003 eV/Å, and found its force constants by perturbation theory, at 500 eV and Γ. They were interpolated to 4×4×4 wavevectors, with the long-ranged forces of the Born charges. A mode's diffusivity sums its couplings to the others by the heat flux, and we gave that sum's delta function a Gaussian's standard deviation of 1.5 meV, which is four spacings of the lower half of the modes. The modes have Bose–Einstein statistics, and the structure is frozen at every temperature. Anharmonicity, the long free paths of sound waves, any electrons' heat and a film's interfaces are left out.", "known_error": "It usually reads low, and it failed its check on films. For about 55 bulk oxide glasses at room temperature, it gave a median 0.8 of the measured value, and 0.65 to 1.1 for eight in ten. About a quarter of those were measured as diffusivities, which we multiplied by our own heat capacities. For 19 oxide and nitride films the median was 0.8 too, but that range was 0.5 to 1.6, and it predicted the changes between one laboratory's films no better than assuming none. In–Zn and In–Ga–Zn oxides read 0.45 to 0.75, and no oxide of Hf or Zr could be checked. Other temperatures are nearly unchecked, and the cold values can be much lower still, as Si₃N₄'s was at 100 K.", "at_300_k_w_per_m_k": 0.87, "along_x_y_and_z_at_300_k_w_per_m_k": [0.934, 0.834, 0.842], "by_temperature_w_per_m_k": {"100 K": 0.442, "150 K": 0.61, "200 K": 0.725, "250 K": 0.808, "300 K": 0.87, "400 K": 0.956, "500 K": 1.01, "600 K": 1.05}}, "dielectric_response": {"method": "Perturbation theory in r²SCAN+rVV10 by our DFT code, on a shifted 2×2×2 mesh, with the ions' part from the harmonic modes at Γ. One soft mode can dominate that part in a cell.", "known_error": "These weren't themselves checked against measurements. In 356 oxide cells both constants were a median 2% above those of a method in VASP, whose static constant erred by about 25% against measured oxides. That one was 1.6 to 1.8 times too high for five of nine films with much La or Zr, and only 0.4 to 0.6 of the four highest measured constants, those of Nb₂O₅, SrTa₂O₆, LaLuO₃ and a bismuth borate.", "electronic_dielectric_constant": 2.32, "static_dielectric_constant": 5.76, "mean_born_charges_e": {"Ca": 2.34, "O": -1.61, "P": 3.48, "Si": 3.27}}, "run_times": ["r²SCAN+rVV10 relaxation, perturbation theory with a field and Allen–Feldman sums in our DFT code (99 atoms): 408 s on 16 vCPUs (AMD EPYC)."]}